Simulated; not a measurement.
{"formula": "Mn2AuC", "space_group": "R-3m", "property": "orbital make-up of the electronic states", "method": {"name": "r²SCAN, with Löwdin's projections of the states", "program": "our DFT code", "known_error": "In our tests on 61 crystals, our DFT code and VASP agreed within 0.05 eV on a centre and 1 point on a share nine times in ten, but another choice of orbitals often changes a share by 10 to 60% of itself, and typically moves a centre by 0.1 eV, or by 0.3 for an early metal's d and 0.7 for a metal's p."}, "notes": ["Our DFT code projects the states on free atoms' orbitals, made orthogonal by Löwdin's method, and our own script averages over energy, so counts and shares are approximate.", "A shell's centre is the mean energy of the middle 80% of its filled states, over all its element's atoms, and its marks are the means around their 10% and 90% points. Its count includes its share of the bonds, so a formally empty shell has one too.", "Energies are from the Fermi level, and states are counted down to −12 eV, or −17 for C 2p. A shell may have gaps between its marks, so its centre is a mean and needn't be a level. Weight in a distant band can pull a mark far out, and the centre too.", "Densities of states are of both spins, and are converged to about 5%, except beside narrow peaks and in dips. Those at the Fermi level are averaged over about 0.1 eV, so beside a steep edge they take in its tail.", "The rest of the states lies in shells that aren't named, such as most elements' outer s, or in no orbital, as between the atoms. Most metals' empty p shells aren't projected on, so their neighbours' counts and shares take in part of that weight.", "These states are calculated without spin–orbit coupling, which would split Au 5d.", "The remaining notes are on the crystal's structure and ground state.", "r²SCAN can give a metal moments that are too large, or that the real one lacks, and can choose the wrong order."], "structure": {"cell": {"a": 2.947, "c": 19.571}, "sites": [["Mn", "6c", 0, 0, 0.2209], ["Au", "3a", 0, 0, 0], ["C", "3b", 0, 0, 0.5]], "relaxed_in": "r²SCAN", "starting_structure": "a calculated one from the Alexandria database"}, "values": {"filled_shells": {"Mn 3d": {"electrons_per_atom": 5.5, "centre_eV": -3.07, "lower_mark_eV": -5.8, "upper_mark_eV": -1.1}, "Au 5d": {"electrons_per_atom": 9.7, "centre_eV": -4.7, "lower_mark_eV": -6.2, "upper_mark_eV": -2.6}, "C 2p": {"electrons_per_atom": 3.5, "centre_eV": -5.19, "lower_mark_eV": -7.1, "upper_mark_eV": -2.8}}, "states_at_the_fermi_level_per_eV_per_atom": 0.32, "mean_states_per_eV_per_atom_in_ranges_from_the_fermi_level": {"−1.5 to 0 eV": 0.47, "−0.3 to 0 eV": 0.25, "0 to 0.3 eV": 0.54, "0 to 1.5 eV": 0.61}, "shares_at_the_fermi_level_percent": {"Mn 3d": 73, "Au 5d": 6, "C 2p": 5, "the rest": 17}, "states_at_the_fermi_level_per_eV_per_atom_of_its_element": {"Mn 3d": 0.47, "Au 5d": 0.077, "C 2p": 0.059}}, "ground_state": {"method": "r²SCAN", "program": "our DFT code", "energy_above_hull_meV_per_atom": 153, "magnetic_order": "antiferromagnetic"}, "notes_on_the_results": {"notes": ["Within 1.5 eV of the Fermi level the density of states, per eV and atom and averaged over about 0.1 eV, is highest (0.79) at +0.95 eV. Within 1.5 eV of the Fermi level it is lowest (0.23) at −0.20 eV."]}, "run_times": {"this_property": ["Our DFT code, r²SCAN single point with density of states (8 atoms, 14×14×14 k-mesh, 26×26×26 k-mesh for the density of states, spin-polarised): 1.7 min on 16 vCPUs (Intel Xeon)."]}}